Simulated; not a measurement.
{"formula": "InW3O9", "space_group": "P6mm", "property": "orbital make-up of the electronic states", "method": {"name": "r²SCAN+U (U = 3 eV on W), with Löwdin's projections of the states", "program": "our DFT code", "known_error": "In our tests on eleven compounds of Cr to Ni, VASP's U, which acts on other orbitals than our DFT code's, gave the d states 1 to 9 points more of the valence edge, in one made the lowest empty state another band's, and moved the d states' centre up by up to 0.4 eV and the anion's p down by up to 0.6 in the five where those were compared, while another choice of orbitals often changes a share by 10 to 60% of itself."}, "notes": ["Our DFT code projects the states on free atoms' orbitals, made orthogonal by Löwdin's method, and our own script averages over energy, so counts and shares are approximate.", "The values leave out spin–orbit coupling.", "The remaining notes are on the crystal's structure and ground state.", "r²SCAN+U can choose the wrong magnetic order, or give one to a crystal that really has none."], "caution": "The crystal's structure or ground state is in some doubt; see the notes after the results.", "structure": {"cell": {"a": 7.409, "c": 3.803}, "sites": [["In", "1a", 0, 0, 0], ["W", "3c", 0.5, 0, 0.231], ["O", "3c", 0.5, 0, 0.7278], ["O", "6e", 0.2106, 0.7894, 0.226]], "relaxed_in": "r²SCAN+U (U = 3 eV on W)", "starting_structure": "a guess, made by putting other elements into another crystal's structure, and relaxing or resizing it with learned potentials"}, "values": {"filled_shells": null, "shares_at_the_fermi_level_percent": null}, "ground_state": {"method": "r²SCAN+U", "program": "our DFT code", "energy_above_hull_meV_per_atom": 49, "magnetic_order": "ferromagnetic", "kind_of_order_is_decided_in_this_method": false}, "notes_on_the_results": {"notes": ["A run for this analysis departs from the ground state's: a moment differs by 0.26 μB. So one of the two isn't converged, or they are in different states. For that reason its figures, which follow, don't count as the crystal's values. Filled states per atom, of the shells that this analysis covers, with their centre, and in brackets their mean energies around the 10% and the 90% mark: In 5s, 1.8 electrons at −3.61 eV (−6.91 to −2.26); In 5p, 0.5 electrons at −4.93 eV (−7.58 to −2.58); W 5d, 3.1 electrons at −6.57 eV (−8.91 to −2.32); O 2p, 4.9 electrons at −5.25 eV (−8.19 to −3.11). Energies are from the Fermi level, and states are counted down to −12 eV, or −17 for In 5s. A shell may have gaps between its marks, and a little weight in a distant band can pull either one far out. The U lowers the filled states of the shell that it acts on and raises the empty ones, so these figures depend on its size.", "A run for this analysis departs from the ground state's: a moment differs by 0.26 μB. So one of the two isn't converged, or they are in different states. For that reason its figures, which follow, don't count as the crystal's values. States at the Fermi level, per eV and per atom of each element: In 5s 0.000, In 5p 0.003, W 5d 0.357 and O 2p 0.029. So the states there are 79% W 5d, 19% O 2p and 1% in other orbitals. All the states, of both spins, per eV and atom: 0.104 at the Fermi level. Below it they average 0.100 over 0.3 eV and 0.051 over 1.5 eV, and above it 0.124 and 0.358. Within 1.5 eV of the Fermi level, and averaged over about 0.1 eV, that density is highest (0.74) at +0.80 eV. Unaveraged, it is under 0.002, as in a gap or a very light band, from about −2.02 to −1.07 eV. The U lowers the filled states of the shell that it acts on and raises the empty ones, so these figures depend on its size.", "The remaining notes are on the crystal's structure and ground state.", "The magnetic order is undecided, since the lowest states are too close to rank with confidence.", "The ground state's Fermi level lies about 1.3 eV above a gap of about 0.7 eV, with 1 electron between them for every 13 atoms.", "The crystal comes out as a metal with its U, which suits insulators: a U favours moments, and an order of charges or orbitals that would open a gap can be missed."]}, "run_times": {"this_property": ["Our DFT code, r²SCAN+U single point with density of states, 4 runs (13 atoms, 1,700-point k-mesh for the density of states, spin-polarised): from 64 s (324 k-points) to 2.2 min (1,134 k-points) on 16 vCPUs (AMD EPYC), summing to 6.5 min."]}}